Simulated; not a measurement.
{"material": "In₂Se₃-tet on Mo₀.₅W₀.₅Te₂", "family": "stacked monolayers of unlike semiconductors", "design": {"first": "Mo0.5W0.5Te2", "second": "In2Se3-tet"}, "what": "The band offsets of one monolayer on another. The barrier for an electron is the second sheet's conduction edge less the first's, and for a hole the first's valence edge less the second's. Where a sheet's two faces are of different elements, the one named last faces the other sheet. A polar sheet's free structure may be given either way up. No sheet's stability was tested. Structures are Cartesian, in Å.", "method": "Each free sheet is relaxed in r²SCAN+rVV10 within its structure type, after a rough relaxation in PBEsol. Its band edges against the vacuum are HSE06's, with r²SCAN's shift by spin–orbit coupling. A slightly strained common cell, relaxed in r²SCAN+rVV10, adds the dipole that joining makes. It stands for a twisted or incommensurate stack, on which the spacing and binding depend. The sheets' mixing of states and screening of each other are left out, as are excitons, and an alloy is one ordered cell. All is in VASP, without spin polarisation.", "check_against_measurements": {"summary": "No barrier for electrons was scored against a measurement in this family. Five between dichalcogenides of Mo, W or Pt were missed by 0.07 eV on average (Baranowski 2017, Li 2021, Catanzaro 2023, Zhao 2024, Zhang 2025). The one that was found for another sheet, from MoS₂ into BN, is converted from two measurements for holes that disagree (Xing 2020, Huberich 2026), and the calculation is 1.3 eV under their mean. The barrier for holes failed its check, mostly through doubtful measurements that it missed by up to 2.8 eV, as from WSe₂ into SnS₂ (Zribi 2019). It was 0.4 to 0.5 eV too small into BN from three dichalcogenides (Ulstrup 2019, Sushko 2020, Magorrian 2022), and 0.4 too large from MoSe₂ into PbI₂ (Xiao 2020). From WS₂ into GaS it is 0.97 eV, against 0.58 for stoichiometric GaS and 0.92 for a sulphur-poor film (Lu 2021). The least change below is a guess from those misses. No binding energy was checked.", "properties": {"barrier for electrons": {"bar": "unchecked", "least_change_taken_as_resolved": "0.6 eV"}}, "failed": {"barrier for holes": "an error in a change of 1.12 eV, against a bar of 0.35 and 1.07 for predicting no change, mostly through three doubtful measurements among nine"}}, "warnings": ["The telluride alloy is in its prismatic form. Grown crystals with over about 8% of W are distorted semimetals instead (Rhodes et al., arXiv:1610.02480)."], "caution": "Some of these results are doubtful; see the notes after them.", "first": {"name": "Mo0.5W0.5Te2", "formula": "MoWTe4", "structure_type": "trigonal prisms, with the metals ordered in a 2×2 cell", "edges_against_the_facing_vacuum_eV": {"r2SCAN": {"valence": -4.936, "conduction": -3.776}, "HSE06": {"valence": -5.115, "conduction": -3.632}, "HSE06_with_spin_orbit_shift": {"valence": -4.917, "conduction": -3.631}}, "edges_in_this_cell's_zone": ["K", "K"], "gap_eV": 1.286, "least_direct_gap_eV": 1.286, "vacuum_rise_from_far_to_facing_side_eV": 0.0, "before_relaxing": {"symbols": ["Te", "Mo", "Te", "Te", "Mo", "Te", "Te", "W", "Te", "Te", "W", "Te"], "cell": [[7.1788, 0.0, 0.0], [-3.5894, 6.217023, 0.0], [0.0, 0.0, 17.58497]], "positions": [[0.0, 2.072341, 7.0], [0.0, 0.0, 8.792485], [0.0, 2.072341, 10.58497], [-1.7947, 5.180853, 7.0], [-1.7947, 3.108512, 8.792485], [-1.7947, 5.180853, 10.58497], [3.5894, 2.072341, 7.0], [3.5894, 0.0, 8.792485], [3.5894, 2.072341, 10.58497], [1.7947, 5.180853, 7.0], [1.7947, 3.108512, 8.792485], [1.7947, 5.180853, 10.58497]]}, "relaxed": {"symbols": ["Te", "Mo", "Te", "Te", "Mo", "Te", "Te", "W", "Te", "Te", "W", "Te"], "cell": [[7.086138, -5.8e-05, 0.0], [-3.543119, 6.136863, 0.0], [0.0, 0.0, 17.595592]], "positions": [[-0.000896, 2.045103, 7.0], [0.002971, 0.001715, 8.797796], [-0.000896, 2.045103, 10.595592], [-1.772456, 5.113535, 7.0], [-1.768588, 3.070147, 8.797796], [-1.772456, 5.113535, 10.595592], [3.544124, 2.046201, 7.002349], [-0.003405, 6.134897, 8.797796], [3.544124, 2.046201, 10.593243], [1.772564, 5.114632, 7.002349], [1.768154, 3.066465, 8.797796], [1.772564, 5.114632, 10.593243]]}}, "second": {"name": "In2Se3-tet", "formula": "In2Se3", "structure_type": "the polar α form, whose octahedral In is nearer the other sheet for oct, and whose tetrahedral In for tet", "edges_against_the_facing_vacuum_eV": {"r2SCAN": {"valence": -5.31, "conduction": -4.104}, "HSE06": {"valence": -5.556, "conduction": -3.999}, "HSE06_with_spin_orbit_shift": {"valence": -5.501, "conduction": -3.997}}, "edges_in_this_cell's_zone": ["Γ", "Γ"], "gap_eV": 1.504, "least_direct_gap_eV": 1.504, "vacuum_rise_from_far_to_facing_side_eV": -1.433, "before_relaxing": {"symbols": ["Se", "In", "Se", "In", "Se"], "cell": [[4.0348, 0.0, 0.0], [-2.0174, 3.494239, 0.0], [0.0, 0.0, 20.217328]], "positions": [[0.0, 0.0, 7.0], [0.0, 2.329493, 8.199109], [0.0, 2.329493, 10.819109], [2.0174, 1.164746, 12.018218], [0.0, 0.0, 13.217328]]}, "relaxed": {"symbols": ["Se", "In", "Se", "In", "Se"], "cell": [[4.032916, 0.0, 0.0], [-2.016458, 3.492607, 0.0], [0.0, 0.0, 20.744168]], "positions": [[0.0, 0.0, 7.0], [-0.0, 2.328405, 8.237844], [-0.0, 2.328405, 10.748834], [2.016458, 1.164202, 12.42927], [0.0, 0.0, 13.744168]]}}, "alignment": "type II, with electrons in In₂Se₃-tet and holes in Mo₀.₅W₀.₅Te₂, 0.96 eV apart", "barriers_from_first_into_second_eV": {"electron": -0.331, "hole": 0.549}, "stack": {"principal_strains": [[0.0131, 0.0131], [-0.0126, -0.0126]], "spacing_A": 3.673, "rigid_binding_meV_per_A2": 14.52, "rise_of_second_sheet_by_the_dipole_eV": 0.036, "before_relaxing": {"symbols": ["Te", "Mo", "Te", "Te", "Mo", "Te", "Te", "W", "Te", "Te", "W", "Te", "Te", "Mo", "Te", "Te", "Mo", "Te", "Te", "W", "Te", "Te", "W", "Te", "Te", "Mo", "Te", "Te", "Mo", "Te", "Te", "W", "Te", "Te", "W", "Te", "Te", "Mo", "Te", "Te", "Mo", "Te", "Te", "W", "Te", "Te", "W", "Te", "Se", "In", "Se", "In", "Se", "Se", "In", "Se", "In", "Se", "Se", "In", "Se", "In", "Se", "Se", "In", "Se", "In", "Se", "Se", "In", "Se", "In", "Se", "Se", "In", "Se", "In", "Se", "Se", "In", "Se", "In", "Se", "Se", "In", "Se", "In", "Se", "Se", "In", "Se", "In", "Se", "Se", "In", "Se", "In", "Se", "Se", "In", "Se", "In", "Se", "Se", "In", "Se", "In", "Se", "Se", "In", "Se", "In", "Se"], "cell": [[14.357763, 0.0, 0.0], [-7.178982, 12.434245, 0.0], [0.0, 0.0, 27.76876]], "positions": [[-0.000908, 2.071859, 7.0], [0.00301, 0.001737, 8.797796], [-0.000908, 2.071859, 10.595592], [-1.795653, 5.180421, 7.0], [-1.791735, 3.110299, 8.797796], [-1.795653, 5.180421, 10.595592], [3.59051, 2.073001, 7.002349], [-0.003449, 6.21516, 8.797796], [3.59051, 2.073001, 10.593243], [1.795764, 5.181562, 7.002349], [1.791296, 3.106598, 8.797796], [1.795764, 5.181562, 10.593243], [-3.590398, 8.288982, 7.0], [-3.586481, 6.21886, 8.797796], [-3.590398, 8.288982, 10.595592], [-5.385144, 11.397544, 7.0], [-5.381226, 9.327422, 8.797796], [-5.385144, 11.397544, 10.595592], [0.001019, 8.290124, 7.002349], [-3.59294, 12.432283, 8.797796], [0.001019, 8.290124, 10.593243], [-1.793727, 11.398684, 7.002349], [-1.798195, 9.323721, 8.797796], [-1.793727, 11.398684, 10.593243], [7.177974, 2.071859, 7.0], [7.181891, 0.001737, 8.797796], [7.177974, 2.071859, 10.595592], [5.383228, 5.180421, 7.0], [5.387146, 3.110299, 8.797796], [5.383228, 5.180421, 10.595592], [10.769391, 2.073001, 7.002349], [7.175432, 6.21516, 8.797796], [10.769391, 2.073001, 10.593243], [8.974645, 5.181562, 7.002349], [8.970177, 3.106598, 8.797796], [8.974645, 5.181562, 10.593243], [3.588483, 8.288982, 7.0], [3.5924, 6.21886, 8.797796], [3.588483, 8.288982, 10.595592], [1.793737, 11.397544, 7.0], [1.797656, 9.327422, 8.797796], [1.793737, 11.397544, 10.595592], [7.1799, 8.290124, 7.002349], [3.585942, 12.432283, 8.797796], [7.1799, 8.290124, 10.593243], [5.385154, 11.398684, 7.002349], [5.380687, 9.323721, 8.797796], [5.385154, 11.398684, 10.593243], [11.906632, 3.039441, 14.024592], [10.249979, 1.445307, 15.262436], [10.249979, 1.445307, 17.773426], [9.69774, 3.677095, 19.453862], [11.906632, 3.039441, 20.76876], [9.1455, 5.908882, 14.024592], [7.488848, 4.314748, 15.262436], [7.488848, 4.314748, 17.773426], [6.936609, 6.546536, 19.453862], [9.1455, 5.908882, 20.76876], [8.041088, 2.082961, 14.024592], [6.384435, 0.488827, 15.262436], [6.384435, 0.488827, 17.773426], [5.832196, 2.720615, 19.453862], [8.041088, 2.082961, 20.76876], [6.384369, 8.778324, 14.024592], [4.727716, 7.184189, 15.262436], [4.727716, 7.184189, 17.773426], [4.175477, 9.415977, 19.453862], [6.384369, 8.778324, 20.76876], [5.279956, 4.952402, 14.024592], [3.623304, 3.358268, 15.262436], [3.623304, 3.358268, 17.773426], [3.071065, 5.590056, 19.453862], [5.279956, 4.952402, 20.76876], [4.175544, 1.12648, 14.024592], [-4.66009, 11.966591, 15.262436], [-4.66009, 11.966591, 17.773426], [1.966652, 1.764134, 19.453862], [4.175544, 1.12648, 20.76876], [3.623237, 11.647765, 14.024592], [1.966585, 10.053631, 15.262436], [1.966585, 10.053631, 17.773426], [1.414346, 12.285419, 19.453862], [3.623237, 11.647765, 20.76876], [2.518825, 7.821843, 14.024592], [0.862173, 6.227709, 15.262436], [0.862173, 6.227709, 17.773426], [0.309933, 8.459497, 19.453862], [2.518825, 7.821843, 20.76876], [1.414412, 3.995922, 14.024592], [-0.24224, 2.401787, 15.262436], [-0.24224, 2.401787, 17.773426], [-0.794479, 4.633575, 19.453862], [1.414412, 3.995922, 20.76876], [0.31, 0.17, 14.024592], [5.832129, 11.010111, 15.262436], [5.832129, 11.010111, 17.773426], [12.458871, 0.807654, 19.453862], [0.31, 0.17, 20.76876], [-0.242306, 10.691284, 14.024592], [-1.898959, 9.09715, 15.262436], [-1.898959, 9.09715, 17.773426], [-2.451198, 11.328938, 19.453862], [-0.242306, 10.691284, 20.76876], [-1.346719, 6.865363, 14.024592], [11.354392, 5.271229, 15.262436], [11.354392, 5.271229, 17.773426], [-3.55561, 7.503017, 19.453862], [-1.346719, 6.865363, 20.76876], [-4.10785, 9.734804, 14.024592], [8.59326, 8.14067, 15.262436], [8.59326, 8.14067, 17.773426], [8.041021, 10.372458, 19.453862], [-4.10785, 9.734804, 20.76876]]}, "relaxed": {"symbols": ["Te", "Mo", "Te", "Te", "Mo", "Te", "Te", "W", "Te", "Te", "W", "Te", "Te", "Mo", "Te", "Te", "Mo", "Te", "Te", "W", "Te", "Te", "W", "Te", "Te", "Mo", "Te", "Te", "Mo", "Te", "Te", "W", "Te", "Te", "W", "Te", "Te", "Mo", "Te", "Te", "Mo", "Te", "Te", "W", "Te", "Te", "W", "Te", "Se", "In", "Se", "In", "Se", "Se", "In", "Se", "In", "Se", "Se", "In", "Se", "In", "Se", "Se", "In", "Se", "In", "Se", "Se", "In", "Se", "In", "Se", "Se", "In", "Se", "In", "Se", "Se", "In", "Se", "In", "Se", "Se", "In", "Se", "In", "Se", "Se", "In", "Se", "In", "Se", "Se", "In", "Se", "In", "Se", "Se", "In", "Se", "In", "Se", "Se", "In", "Se", "In", "Se", "Se", "In", "Se", "In", "Se"], "cell": [[14.357763, 0.0, 0.0], [-7.178982, 12.434245, 0.0], [0.0, 0.0, 28.058953]], "positions": [[-0.003743, 2.071273, 7.016784], [0.006168, 0.004362, 8.802582], [-0.001372, 2.077198, 10.586244], [-1.793814, 5.177838, 7.015794], [-1.793296, 3.107837, 8.800956], [-1.79674, 5.175678, 10.582366], [3.583481, 2.071974, 7.012355], [-0.006831, 6.21678, 8.799054], [3.583872, 2.085458, 10.56494], [1.790924, 5.184477, 7.013415], [1.783901, 3.112345, 8.793079], [1.799538, 5.1925, 10.5684], [-3.585923, 8.288827, 7.014983], [-3.583065, 6.214977, 8.794028], [-3.587332, 8.27985, 10.580048], [-5.385271, 11.399531, 7.016136], [-5.373027, 9.328899, 8.795566], [-5.381605, 11.398508, 10.584237], [0.000778, 8.291607, 7.02022], [-3.59672, 12.434371, 8.796573], [0.003575, 8.291452, 10.580874], [-1.795957, 11.396546, 7.018591], [-1.798721, 9.322604, 8.802694], [-1.801066, 11.401446, 10.578435], [7.176277, 2.065835, 7.005859], [7.179639, -0.001302, 8.796148], [7.164938, 2.073139, 10.562388], [5.381555, 5.182375, 7.0], [5.383066, 3.111963, 8.78076], [5.38664, 5.185819, 10.549354], [10.77241, 2.067559, 7.016061], [7.178817, 6.2131, 8.777698], [10.759802, 2.065476, 10.575284], [8.980139, 5.177276, 7.008071], [8.965809, 3.095883, 8.785148], [8.969773, 5.168116, 10.555519], [3.589297, 8.295615, 7.010582], [3.593193, 6.225811, 8.784708], [3.602835, 8.293381, 10.571789], [1.794327, 11.396272, 7.016293], [1.800464, 9.329506, 8.799929], [1.79212, 11.398284, 10.583587], [7.185112, 8.294802, 7.01002], [3.585202, 12.42641, 8.799834], [7.191321, 8.28165, 10.559972], [5.387898, 11.401964, 7.018085], [5.387379, 9.32569, 8.791121], [5.391134, 11.395804, 10.579668], [11.911625, 3.04337, 14.238742], [10.258827, 1.445678, 15.517874], [10.253482, 1.446075, 18.026081], [9.697808, 3.678288, 19.720596], [11.906279, 3.040792, 21.057053], [9.146148, 5.921898, 14.2568], [7.496718, 4.314238, 15.523862], [7.488803, 4.313758, 18.030779], [6.936422, 6.543973, 19.720041], [9.143972, 5.910231, 21.058236], [8.052584, 2.084764, 14.254606], [6.387558, 0.48481, 15.51689], [6.387375, 0.488131, 18.026042], [5.832215, 2.715649, 19.722204], [8.041388, 2.083094, 21.057145], [6.375259, 8.783644, 14.2535], [4.722136, 7.187444, 15.51998], [4.725978, 7.183949, 18.028638], [4.177035, 9.416528, 19.720959], [6.384572, 8.777615, 21.056974], [5.279455, 4.946681, 14.269842], [3.618797, 3.35263, 15.523629], [3.623273, 3.352701, 18.030659], [3.072006, 5.589917, 19.721802], [5.279842, 4.950236, 21.056641], [4.181469, 1.120527, 14.248426], [-4.664664, 11.965012, 15.513639], [-4.662999, 11.967878, 18.02427], [1.964738, 1.765466, 19.71921], [4.173887, 1.126261, 21.056588], [3.622578, 11.649604, 14.236772], [1.965748, 10.056335, 15.513318], [1.96883, 10.053251, 18.023496], [1.412969, 12.284684, 19.720939], [3.62074, 11.647883, 21.057067], [2.510326, 7.817207, 14.245047], [0.859059, 6.223887, 15.513784], [0.858512, 6.226277, 18.024464], [0.311379, 8.461424, 19.719736], [2.518938, 7.823118, 21.056638], [1.413075, 3.984651, 14.244323], [-0.242908, 2.397705, 15.516041], [-0.243981, 2.402538, 18.025101], [-0.793759, 4.636247, 19.720749], [1.413551, 3.995105, 21.057833], [0.307247, 0.168831, 14.234364], [5.827955, 11.016013, 15.517041], [5.831093, 11.01263, 18.026651], [12.458532, 0.809162, 19.721473], [0.311123, 0.170866, 21.058953], [-0.238302, 10.689494, 14.233698], [-1.899347, 9.096957, 15.510496], [-1.899055, 9.097275, 18.02116], [-2.453282, 11.327354, 19.721595], [-0.242459, 10.690706, 21.057543], [-1.347757, 6.865887, 14.235937], [-2.996551, 5.271696, 15.515755], [-3.000551, 5.270328, 18.025283], [-3.555703, 7.503074, 19.720119], [-1.346673, 6.867116, 21.056391], [-4.110088, 9.739355, 14.238765], [8.5929, 8.148146, 15.520865], [8.591996, 8.145955, 18.028024], [8.038263, 10.373991, 19.719906], [-4.108186, 9.73446, 21.055946]]}}, "notes_on_the_results": {"warnings": ["One barrier is too near zero for this method to settle the type of alignment."]}, "run_times": ["r²SCAN+rVV10 relaxation of a free sheet in VASP, on 5×5 k-points (12 atoms): 1,898 s on 16 vCPUs (Intel Xeon).", "r²SCAN and HSE06 bands of a free sheet in VASP, on 6×6 k-points (12 atoms): 557 s on 60 vCPUs (Intel Xeon).", "r²SCAN bands of a free sheet with spin–orbit coupling in VASP, on 6×6 k-points (12 atoms): 683 s on 60 vCPUs (Intel Xeon).", "r²SCAN+rVV10 relaxation of a free sheet in VASP, on 8×8 k-points (5 atoms): 721 s on 16 vCPUs (AMD EPYC).", "r²SCAN and HSE06 bands of a free sheet in VASP, on 12×12 k-points (5 atoms): 525 s on 16 vCPUs (Intel Xeon).", "r²SCAN bands of a free sheet with spin–orbit coupling in VASP, on 24×24 k-points (5 atoms): 746 s on 16 vCPUs (AMD EPYC).", "r²SCAN+rVV10 search for the stack's spacing in VASP, on 2×2 k-points (113 atoms): 3,205 s on 60 vCPUs (Intel Xeon).", "r²SCAN+rVV10 relaxation of the stack in VASP, on 2×2 k-points (113 atoms): 3,625 s on 60 vCPUs (Intel Xeon).", "r²SCAN+rVV10 energy and dipole of the stack in VASP, on 2×2 k-points (113 atoms): 3,209 s on 60 vCPUs (AMD EPYC).", "r²SCAN+rVV10 energy and dipole of the stack's lower sheet in VASP, on 2×2 k-points (48 atoms): 2,269 s on 60 vCPUs (AMD EPYC).", "r²SCAN+rVV10 energy and dipole of the stack's upper sheet in VASP, on 2×2 k-points (65 atoms): 1,434 s on 60 vCPUs (Intel Xeon)."]}